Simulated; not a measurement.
{"series": "The size of Cl on a site of C in metals", "what_changes": "the host", "about": "These values are gathered from the members' own records, and the series may have further members that aren't given here. A pair of members is compared in the methods that have both. The methods disagree on it if two put it in opposite orders, each by more than any stated margin, and it's otherwise too close to tell if one is within that margin. Signs are counted likewise. A percentage is null where the mean size is within the margin. Agreement between methods doesn't show that they're right.", "quantities": [{"quantity": "the relaxation volume, in Å³", "methods_and_checks": ["Plane-wave PAW DFT, from supercells' stresses, with each method on its own lattice. On about 4×4×4 k-points the main method (PBEsol, or RPBE in Fe, Co and Ni) missed 63 measured volumes of solutes and vacancies in elemental metals by just over 25% of their mean size on average, with every clear sign right, which narrowly fails a mark that was set beforehand. It was worst in iron and for both vacancies that were checked, whose contractions came out about twice the measured ones. No compound was checked. The series' departures from straight lines depend on the k-mesh, and are unsure."], "members": [{"member": "rock-salt TaC", "PBEsol": 11.1, "r²SCAN": 12.1, "RPBE": 12.7}, {"member": "rock-salt TiC", "PBEsol": 9.8, "r²SCAN": 10.3, "RPBE": 11.1}], "agreement": {"margin": 0.7, "all methods": {"on_each_member's_sign": {"agree": 2, "disagree": 0}, "on_each_pair's_order": {"agree": 1, "disagree": 0}}, "r²SCAN against PBEsol": {"on_each_member's_sign": {"agree": 2, "disagree": 0}, "on_each_pair's_order": {"agree": 1, "disagree": 0}, "mean_difference": 0.75, "mean_absolute_difference_as_percent_of_the_mean_size": 7.2, "mean_absolute_difference_in_changes_between_members_as_percent_of_their_mean_size": 38.5}, "RPBE against PBEsol": {"on_each_member's_sign": {"agree": 2, "disagree": 0}, "on_each_pair's_order": {"agree": 1, "disagree": 0}, "mean_difference": 1.45, "mean_absolute_difference_as_percent_of_the_mean_size": 13.9, "mean_absolute_difference_in_changes_between_members_as_percent_of_their_mean_size": 23.1}}}]}